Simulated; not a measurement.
{"formula": "SrFeN3", "space_group": "Cmcm", "property": "Bader charges", "method": {"name": "r²SCAN, with Bader's analysis of the density", "program": "our DFT code", "known_error": "In our tests on over 100 crystals, our DFT code's and VASP's mean charges of an element differed by 0.01 e in the median, and by about 0.3 e at most, in perchlorates, where our DFT code's match a calculation with all the electrons."}, "notes": ["Sites are numbered by element in the order of the structure's list, and are given only where an element's atoms differ by 0.05 e or more.", "A Bader charge is not an oxidation state: in a salt it's usually smaller, and in an alloy it also counts how the atoms share the space.", "Our own script averages the atoms' charges, and gives any maximum of the density on a bond between two like atoms of a non-metal or metalloid to those atoms.", "The remaining notes are on the crystal's structure and ground state.", "r²SCAN can choose the wrong magnetic order, or give one to a crystal that really has none."], "caution": "The crystal's structure or ground state is in some doubt; see the notes after the results.", "values": {"mean_charges_e": {"Sr": 1.57, "Fe": 1.26, "N": -0.94}, "charges_of_unlike_sites_e": {"N1": -1.51, "N2": -0.66}, "mean_basin_volumes_Å3": {"Sr": 17.6, "Fe": 9.9, "N": 13.8}}, "structure": {"cell": {"a": 4.071, "b": 11.979, "c": 5.662}, "sites": [["Sr", "4c", 0, 0.3828, 0.25], ["Fe", "4c", 0, 0.0933, 0.25], ["N", "4a", 0, 0, 0], ["N", "8g", 0.1509, 0.6917, 0.25]], "relaxed_in": "r²SCAN", "starting_structure": "a calculated one from the Alexandria database"}, "ground_state": {"method": "r²SCAN", "program": "our DFT code", "energy_above_hull_meV_per_atom": 0, "magnetic_order": "antiferromagnetic"}, "notes_on_the_results": {"notes": ["The remaining notes are on the crystal's structure and ground state.", "Calculated moments can open a gap as narrow as this crystal's in one that is really a metal, as r²SCAN's do in TaSe₂, though a real gap may also be wider."]}, "run_times": {"this_property": ["Our DFT code, r²SCAN single point with Bader charges (10 atoms, 320 k-points, spin-polarised): 85 s on 4 vCPUs (AMD EPYC)."]}}